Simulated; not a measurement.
{"material": "amorphous Zr₀.₉Hf₀.₁O₂ on 3C-SiC", "family": "amorphous insulators on silicon, germanium and other cubic channels", "design": {"channel": "3C-SiC", "host": "Zr", "guest": "Hf", "share": 0.1, "nitrogen": 0}, "what": "one periodic stack of amorphous Zr₀.₉Hf₀.₁O₂ and 3C-SiC(001), with two interfaces", "formula": "Hf3Zr24C60O74Si70", "method": "A stack is periodic, with two abrupt interfaces on 3C-SiC(001), and has no native oxide, interlayer, hydrogen or fixed charge. Both of the channel's faces end in Si. The insulator has just enough extra anions to take the electrons of the faces' cut bonds. The insulator was melted and quenched between the faces by the learned potential PET-MAD, with every mass set to 25 u, under restraints that keep the channel whole, its back bonds free of anions, the anions apart and the film unpolarised. Then r²SCAN relaxed it for up to about eight steps at one k-point, with the channel's inner planes held, and lined up the two sides by the potentials at their atoms. The insulator's edges are medians over 6 cells of the glass alone, which PET-MAD quenched and r²SCAN relaxed. They are from PBE0 with 1/ε∞ of exact exchange, in one snapshot of PET-MAD's zero-point and 300 K vibrations. The channel's edges are HSE06's at r²SCAN's lattice, with the valence edge raised as spin–orbit coupling raises r²SCAN's. The code is our DFT code, but for the channel's lattice and spin–orbit shift and the glass's ε∞, which are VASP's.", "check_against_measurements": {"summary": "This method failed its check, against internal photoemission from one group on 12 channels and photoemission from seven groups on silicon. Between channels, a change in the insulator's conduction edge over the channel's valence edge was 0.68 eV off (root mean square), where 0.5 was allowed and predicting no change gives 0.70. A change of insulator was 0.69 eV off for electrons, against 0.64, and 0.87 for holes, against 0.92. Without silica, both were about twice as far off as predicting no change. Against internal photoemission, the conduction edges of insulators other than silica lay 0.5 eV too low on silicon, on average, and 0.5 eV too high on germanium. Barriers for holes were 0.7 eV too high on average, and Al₂O₃'s and HfO₂'s on silicon 0.9 to 2.3 eV too high. Nine of the alloy channels weren't compared, SiGe among them. The channel's gap, which the barrier for electrons subtracts, is unchecked, as are the density, the permittivity and the bonds.", "properties": {}}, "caveats": ["The potential feels no long-range field, and it sets where the ions near the interface end up, and so the interface's dipole. Melting eight pairs again in r²SCAN moved their mean barriers by up to 0.7 eV, and the standard errors leave that out.", "A stack has a gap if r²SCAN gives it over 0.3 eV at its one k-point. The others are averaged in, and the mean is unsound if they are the majority.", "By our own rule, a cell is partly crystallised if its cations' strongest Bragg peak is over half a perfect crystal's. Glassy ones have 0.15 to 0.4 of it, and some lie between.", "The hybrid's gaps of these glasses can miss those of real films by about 2 eV either way. Silica's is 9.9 eV against a measured 8.9 (Afanas'ev and Stesmans, 2000)."], "this_stack": {"electron_barrier_ev": 2.239, "hole_barrier_ev": 1.117, "r2scan_gap_at_one_k_point_ev": 2.596}, "mean_of_all_stacks": {"electron_barrier_ev": 2.061, "hole_barrier_ev": 1.294, "percent_with_a_gap": 100.0}, "partly_crystallised": false, "strongest_bragg_peak_of_the_cations": 0.338, "mean_atom_of_the_channel_faces": {"bonds_to_insulator_anions": 2.0, "bonds_to_insulator_cations": 0.0, "bonds_along_the_face": 0.0, "share_with_under_four_bonds": 0.0}, "largest_force_left_ev_angstrom": 0.435, "quench_ps": 13.8, "structure_from_learned_potential": {"lattice_angstrom": [[8.708, 4.354, 0.0], [-4.354, 8.708, 0.0], [0.0, 0.0, 29.141]], "sites_fractional": [["Si", 0.0246, 0.9949, 0.4519], ["Si", 0.2969, 0.0981, 0.4406], ["Si", 0.213, 0.4022, 0.4408], ["Si", 0.4883, 0.4969, 0.4409], ["Si", 0.3999, 0.7976, 0.4384], ["Si", 0.6728, 0.9008, 0.4574], ["Si", 0.574, 0.1984, 0.4487], ["Si", 0.9235, 0.3093, 0.4537], ["Si", 0.772, 0.5886, 0.4551], ["Si", 0.1225, 0.697, 0.4477], ["C", 0.251, 0.2499, 0.4063], ["C", 0.3497, 0.9502, 0.4058], ["C", 0.4493, 0.6466, 0.4049], ["C", 0.5463, 0.3458, 0.4084], ["C", 0.6466, 0.0504, 0.4149], ["C", 0.75, 0.7518, 0.418], ["C", 0.8495, 0.4505, 0.4151], ["C", 0.9502, 0.1475, 0.4167], ["C", 0.0545, 0.8458, 0.412], ["C", 0.1525, 0.5509, 0.4079], ["Si", 0.096, 0.1989, 0.3731], ["Si", 0.1976, 0.8983, 0.3717], ["Si", 0.2989, 0.5999, 0.3702], ["Si", 0.4002, 0.2991, 0.3705], ["Si", 0.5029, 0.001, 0.3724], ["Si", 0.6049, 0.7008, 0.3735], ["Si", 0.7017, 0.3981, 0.3742], ["Si", 0.7994, 0.0995, 0.3767], ["Si", 0.8991, 0.7993, 0.3766], ["Si", 0.9968, 0.5014, 0.374], ["C", 0.15, 0.05, 0.3362], ["C", 0.45, 0.15, 0.3362], ["C", 0.35, 0.45, 0.3362], ["C", 0.65, 0.55, 0.3362], ["C", 0.55, 0.85, 0.3362], ["C", 0.85, 0.95, 0.3362], ["C", 0.75, 0.25, 0.3362], ["C", 0.05, 0.35, 0.3362], ["C", 0.95, 0.65, 0.3362], ["C", 0.25, 0.75, 0.3362], ["Si", 0.0, 0.0, 0.2988], ["Si", 0.3, 0.1, 0.2988], ["Si", 0.2, 0.4, 0.2988], ["Si", 0.5, 0.5, 0.2988], ["Si", 0.4, 0.8, 0.2988], ["Si", 0.7, 0.9, 0.2988], ["Si", 0.6, 0.2, 0.2988], ["Si", 0.9, 0.3, 0.2988], ["Si", 0.8, 0.6, 0.2988], ["Si", 0.1, 0.7, 0.2988], ["C", 0.25, 0.25, 0.2615], ["C", 0.35, 0.95, 0.2615], ["C", 0.45, 0.65, 0.2615], ["C", 0.55, 0.35, 0.2615], ["C", 0.65, 0.05, 0.2615], ["C", 0.75, 0.75, 0.2615], ["C", 0.85, 0.45, 0.2615], ["C", 0.95, 0.15, 0.2615], ["C", 0.05, 0.85, 0.2615], ["C", 0.15, 0.55, 0.2615], ["Si", 0.1, 0.2, 0.2241], ["Si", 0.2, 0.9, 0.2241], ["Si", 0.3, 0.6, 0.2241], ["Si", 0.4, 0.3, 0.2241], ["Si", 0.5, 1.0, 0.2241], ["Si", 0.6, 0.7, 0.2241], ["Si", 0.7, 0.4, 0.2241], ["Si", 0.8, 0.1, 0.2241], ["Si", 0.9, 0.8, 0.2241], ["Si", 1.0, 0.5, 0.2241], ["C", 0.15, 0.05, 0.1868], ["C", 0.45, 0.15, 0.1868], ["C", 0.35, 0.45, 0.1868], ["C", 0.65, 0.55, 0.1868], ["C", 0.55, 0.85, 0.1868], ["C", 0.85, 0.95, 0.1868], ["C", 0.75, 0.25, 0.1868], ["C", 0.05, 0.35, 0.1868], ["C", 0.95, 0.65, 0.1868], ["C", 0.25, 0.75, 0.1868], ["Si", 0.0, 0.0, 0.1494], ["Si", 0.3, 0.1, 0.1494], ["Si", 0.2, 0.4, 0.1494], ["Si", 0.5, 0.5, 0.1494], ["Si", 0.4, 0.8, 0.1494], ["Si", 0.7, 0.9, 0.1494], ["Si", 0.6, 0.2, 0.1494], ["Si", 0.9, 0.3, 0.1494], ["Si", 0.8, 0.6, 0.1494], ["Si", 0.1, 0.7, 0.1494], ["C", 0.25, 0.25, 0.1121], ["C", 0.35, 0.95, 0.1121], ["C", 0.45, 0.65, 0.1121], ["C", 0.55, 0.35, 0.1121], ["C", 0.65, 0.05, 0.1121], ["C", 0.75, 0.75, 0.1121], ["C", 0.85, 0.45, 0.1121], ["C", 0.95, 0.15, 0.1121], ["C", 0.05, 0.85, 0.1121], ["C", 0.15, 0.55, 0.1121], ["Si", 0.0992, 0.2031, 0.0754], ["Si", 0.1976, 0.9046, 0.0761], ["Si", 0.2951, 0.6016, 0.0727], ["Si", 0.4014, 0.3017, 0.0724], ["Si", 0.5018, 0.9998, 0.0762], ["Si", 0.598, 0.6976, 0.0743], ["Si", 0.6949, 0.3988, 0.0722], ["Si", 0.7986, 0.1021, 0.0749], ["Si", 0.9005, 0.8014, 0.0749], ["Si", 0.0024, 0.5023, 0.0731], ["C", 0.1487, 0.0548, 0.0386], ["C", 0.4558, 0.1456, 0.0377], ["C", 0.3415, 0.4525, 0.0304], ["C", 0.6403, 0.5483, 0.0319], ["C", 0.5506, 0.8501, 0.039], ["C", 0.8493, 0.9523, 0.0386], ["C", 0.7473, 0.2488, 0.0346], ["C", 0.0499, 0.3492, 0.036], ["C", 0.9517, 0.655, 0.0348], ["C", 0.2452, 0.7598, 0.0377], ["Si", 0.9934, 0.0184, 0.0021], ["Si", 0.3046, 0.0924, 0.0036], ["Si", 0.1952, 0.3682, 0.9931], ["Si", 0.4754, 0.5291, 0.9911], ["Si", 0.3956, 0.8178, 0.0039], ["Si", 0.7038, 0.8895, 0.0024], ["Si", 0.6062, 0.1721, 0.9968], ["Si", 0.8985, 0.3051, 0.9995], ["Si", 0.7987, 0.6012, 0.9996], ["Si", 0.0942, 0.7379, 0.9975], ["O", 0.9438, 0.7486, 0.6671], ["O", 0.3496, 0.9542, 0.9739], ["Zr", 0.6721, 0.5813, 0.5653], ["O", 0.09, 0.861, 0.7992], ["O", 0.8098, 0.0395, 0.6086], ["O", 0.9641, 0.1372, 0.8193], ["Zr", 0.9505, 0.9757, 0.6607], ["O", 0.0608, 0.6449, 0.4959], ["O", 0.2272, 0.6494, 0.7202], ["O", 0.49, 0.4763, 0.5535], ["Zr", 0.041, 0.5518, 0.9041], ["Zr", 0.3135, 0.094, 0.7116], ["O", 0.2785, 0.25, 0.8682], ["O", 0.8465, 0.0036, 0.7217], ["Zr", 0.461, 0.3023, 0.8931], ["Zr", 0.8329, 0.2511, 0.6092], ["O", 0.823, 0.5956, 0.5085], ["O", 0.4105, 0.9361, 0.7367], ["O", 0.6263, 0.2557, 0.4965], ["O", 0.2487, 0.8095, 0.5483], ["O", 0.0865, 0.6396, 0.5882], ["Zr", 0.3025, 0.9714, 0.5877], ["O", 0.6885, 0.9394, 0.7966], ["Zr", 0.6123, 0.9401, 0.7288], ["O", 0.2611, 0.3099, 0.687], ["O", 0.1454, 0.6606, 0.9529], ["Hf", 0.4978, 0.7175, 0.6576], ["O", 0.5549, 0.7634, 0.8864], ["O", 0.7667, 0.5179, 0.7288], ["O", 0.6326, 0.2615, 0.5913], ["Zr", 0.0254, 0.0174, 0.7656], ["O", 0.7996, 0.9706, 0.8799], ["O", 0.269, 0.2257, 0.9726], ["O", 0.5915, 0.1939, 0.8592], ["O", 0.9892, 0.4149, 0.8499], ["O", 0.2093, 0.4367, 0.5571], ["O", 0.3312, 0.5823, 0.6326], ["O", 0.2841, 0.0982, 0.6437], ["O", 0.5236, 0.835, 0.4717], ["O", 0.0093, 0.6044, 0.7699], ["Zr", 0.154, 0.4382, 0.7262], ["O", 0.8529, 0.4565, 0.971], ["O", 0.1961, 0.629, 0.8647], ["O", 0.0094, 0.1755, 0.6512], ["O", 0.5283, 0.739, 0.5784], ["O", 0.169, 0.0574, 0.4721], ["Zr", 0.0094, 0.8029, 0.5522], ["O", 0.3507, 0.4486, 0.4699], ["O", 0.1967, 0.1476, 0.768], ["O", 0.8438, 0.4758, 0.5914], ["O", 0.4379, 0.6894, 0.971], ["O", 0.1227, 0.9649, 0.7035], ["O", 0.8658, 0.3236, 0.5045], ["Zr", 0.6638, 0.9206, 0.5777], ["Zr", 0.3148, 0.6097, 0.5658], ["O", 0.7866, 0.3383, 0.6689], ["O", 0.4253, 0.1443, 0.472], ["O", 0.6141, 0.5473, 0.4723], ["Hf", 0.8454, 0.5533, 0.6669], ["O", 0.0387, 0.883, 0.9733], ["O", 0.564, 0.2611, 0.9537], ["Zr", 0.6552, 0.3164, 0.7239], ["O", 0.2847, 0.1841, 0.5659], ["Zr", 0.8712, 0.4749, 0.7923], ["O", 0.4917, 0.0298, 0.5642], ["O", 0.1227, 0.4066, 0.9453], ["O", 0.2317, 0.4492, 0.7908], ["O", 0.0134, 0.2811, 0.5753], ["O", 0.9463, 0.1592, 0.9729], ["O", 0.7186, 0.6257, 0.811], ["Zr", 0.4852, 0.2519, 0.5481], ["O", 0.7139, 0.9493, 0.5082], ["O", 0.322, 0.8326, 0.6423], ["O", 0.4974, 0.4341, 0.7379], ["O", 0.8804, 0.6653, 0.8887], ["O", 0.5631, 0.7231, 0.7242], ["O", 0.9673, 0.9249, 0.4975], ["Zr", 0.1363, 0.2831, 0.822], ["O", 0.9999, 0.3392, 0.7563], ["O", 0.4848, 0.4774, 0.8503], ["O", 0.6114, 0.8906, 0.6544], ["Zr", 0.7533, 0.1064, 0.8332], ["O", 0.2708, 0.7456, 0.4668], ["O", 0.0784, 0.9229, 0.604], ["Zr", 0.179, 0.272, 0.6206], ["Zr", 0.1877, 0.6838, 0.7944], ["O", 0.7498, 0.7477, 0.9733], ["O", 0.5482, 0.1408, 0.712], ["Zr", 0.5375, 0.5892, 0.7798], ["O", 0.6554, 0.5902, 0.6378], ["O", 0.6566, 0.0241, 0.9732], ["O", 0.8086, 0.7652, 0.5744], ["O", 0.4486, 0.4789, 0.9371], ["O", 0.7383, 0.2925, 0.785], ["O", 0.0825, 0.3607, 0.4722], ["Hf", 0.1519, 0.7033, 0.6577], ["Zr", 0.7397, 0.7866, 0.8618], ["O", 0.394, 0.7027, 0.8101], ["Zr", 0.4049, 0.6324, 0.8856], ["Zr", 0.0032, 0.4609, 0.5406], ["O", 0.0528, 0.499, 0.6652]]}, "structure_after_r2scan": {"lattice_angstrom": [[8.708, 4.354, 0.0], [-4.354, 8.708, 0.0], [0.0, 0.0, 29.141]], "sites_fractional": [["Si", 0.029, 0.9987, 0.4541], ["Si", 0.3025, 0.1017, 0.4413], ["Si", 0.2159, 0.4039, 0.4405], ["Si", 0.491, 0.4976, 0.44], ["Si", 0.4001, 0.7992, 0.4399], ["Si", 0.675, 0.8961, 0.4536], ["Si", 0.5783, 0.1981, 0.4481], ["Si", 0.9245, 0.3058, 0.4575], ["Si", 0.7727, 0.5873, 0.4572], ["Si", 0.1232, 0.6998, 0.4486], ["C", 0.2533, 0.2508, 0.4064], ["C", 0.3508, 0.9516, 0.4066], ["C", 0.4492, 0.6492, 0.4054], ["C", 0.5484, 0.3454, 0.4081], ["C", 0.647, 0.0494, 0.414], ["C", 0.7506, 0.749, 0.4176], ["C", 0.85, 0.4482, 0.4176], ["C", 0.951, 0.1477, 0.4183], ["C", 0.0548, 0.8484, 0.4134], ["C", 0.1532, 0.5534, 0.4086], ["Si", 0.0971, 0.1992, 0.3739], ["Si", 0.1984, 0.8993, 0.3724], ["Si", 0.2994, 0.6012, 0.3705], ["Si", 0.4016, 0.2995, 0.3705], ["Si", 0.5026, 0.0009, 0.3723], ["Si", 0.6044, 0.7003, 0.3735], ["Si", 0.7033, 0.398, 0.3747], ["Si", 0.8009, 0.0997, 0.377], ["Si", 0.9003, 0.7996, 0.3769], ["Si", 0.9972, 0.5011, 0.375], ["C", 0.15, 0.05, 0.3362], ["C", 0.45, 0.15, 0.3362], ["C", 0.35, 0.45, 0.3362], ["C", 0.65, 0.55, 0.3362], ["C", 0.55, 0.85, 0.3362], ["C", 0.85, 0.95, 0.3362], ["C", 0.75, 0.25, 0.3362], ["C", 0.05, 0.35, 0.3362], ["C", 0.95, 0.65, 0.3362], ["C", 0.25, 0.75, 0.3362], ["Si", 0.0, 0.0, 0.2988], ["Si", 0.3, 0.1, 0.2988], ["Si", 0.2, 0.4, 0.2988], ["Si", 0.5, 0.5, 0.2988], ["Si", 0.4, 0.8, 0.2988], ["Si", 0.7, 0.9, 0.2988], ["Si", 0.6, 0.2, 0.2988], ["Si", 0.9, 0.3, 0.2988], ["Si", 0.8, 0.6, 0.2988], ["Si", 0.1, 0.7, 0.2988], ["C", 0.25, 0.25, 0.2615], ["C", 0.35, 0.95, 0.2615], ["C", 0.45, 0.65, 0.2615], ["C", 0.55, 0.35, 0.2615], ["C", 0.65, 0.05, 0.2615], ["C", 0.75, 0.75, 0.2615], ["C", 0.85, 0.45, 0.2615], ["C", 0.95, 0.15, 0.2615], ["C", 0.05, 0.85, 0.2615], ["C", 0.15, 0.55, 0.2615], ["Si", 0.1, 0.2, 0.2241], ["Si", 0.2, 0.9, 0.2241], ["Si", 0.3, 0.6, 0.2241], ["Si", 0.4, 0.3, 0.2241], ["Si", 0.5, 1.0, 0.2241], ["Si", 0.6, 0.7, 0.2241], ["Si", 0.7, 0.4, 0.2241], ["Si", 0.8, 0.1, 0.2241], ["Si", 0.9, 0.8, 0.2241], ["Si", 1.0, 0.5, 0.2241], ["C", 0.15, 0.05, 0.1868], ["C", 0.45, 0.15, 0.1868], ["C", 0.35, 0.45, 0.1868], ["C", 0.65, 0.55, 0.1868], ["C", 0.55, 0.85, 0.1868], ["C", 0.85, 0.95, 0.1868], ["C", 0.75, 0.25, 0.1868], ["C", 0.05, 0.35, 0.1868], ["C", 0.95, 0.65, 0.1868], ["C", 0.25, 0.75, 0.1868], ["Si", 0.0, 0.0, 0.1494], ["Si", 0.3, 0.1, 0.1494], ["Si", 0.2, 0.4, 0.1494], ["Si", 0.5, 0.5, 0.1494], ["Si", 0.4, 0.8, 0.1494], ["Si", 0.7, 0.9, 0.1494], ["Si", 0.6, 0.2, 0.1494], ["Si", 0.9, 0.3, 0.1494], ["Si", 0.8, 0.6, 0.1494], ["Si", 0.1, 0.7, 0.1494], ["C", 0.25, 0.25, 0.1121], ["C", 0.35, 0.95, 0.1121], ["C", 0.45, 0.65, 0.1121], ["C", 0.55, 0.35, 0.1121], ["C", 0.65, 0.05, 0.1121], ["C", 0.75, 0.75, 0.1121], ["C", 0.85, 0.45, 0.1121], ["C", 0.95, 0.15, 0.1121], ["C", 0.05, 0.85, 0.1121], ["C", 0.15, 0.55, 0.1121], ["Si", 0.0998, 0.2025, 0.0756], ["Si", 0.198, 0.9032, 0.0763], ["Si", 0.2963, 0.6005, 0.0725], ["Si", 0.4018, 0.3008, 0.0723], ["Si", 0.5022, 0.9981, 0.0763], ["Si", 0.5981, 0.6965, 0.0743], ["Si", 0.6954, 0.3983, 0.0726], ["Si", 0.799, 0.1007, 0.0753], ["Si", 0.9008, 0.8005, 0.0752], ["Si", 0.0028, 0.5014, 0.0735], ["C", 0.149, 0.0531, 0.0397], ["C", 0.4558, 0.1437, 0.0386], ["C", 0.3439, 0.4516, 0.03], ["C", 0.641, 0.5473, 0.0328], ["C", 0.5507, 0.848, 0.0393], ["C", 0.8494, 0.9509, 0.0395], ["C", 0.7479, 0.247, 0.0363], ["C", 0.0507, 0.3491, 0.0369], ["C", 0.9523, 0.6534, 0.0361], ["C", 0.2456, 0.7579, 0.0384], ["Si", 0.994, 0.0165, 0.0037], ["Si", 0.3045, 0.0904, 0.0047], ["Si", 0.1961, 0.3677, 0.994], ["Si", 0.4814, 0.5256, 0.9909], ["Si", 0.3956, 0.8145, 0.0042], ["Si", 0.7052, 0.8872, 0.0032], ["Si", 0.6079, 0.1692, 0.9993], ["Si", 0.8986, 0.3035, 0.0012], ["Si", 0.8004, 0.5984, 0.0013], ["Si", 0.0932, 0.7359, 0.9992], ["O", 0.9734, 0.7247, 0.668], ["O", 0.3498, 0.9524, 0.9755], ["Zr", 0.6882, 0.5329, 0.5683], ["O", 0.1435, 0.8735, 0.7972], ["O", 0.8216, 0.0447, 0.6046], ["O", 0.0188, 0.1207, 0.816], ["Zr", 0.9389, 0.9396, 0.6572], ["O", 0.0568, 0.6588, 0.4976], ["O", 0.2555, 0.657, 0.7219], ["O", 0.4945, 0.4651, 0.5546], ["Zr", 0.078, 0.5511, 0.9003], ["Zr", 0.4098, 0.1432, 0.7174], ["O", 0.3317, 0.2408, 0.8648], ["O", 0.8806, 0.9992, 0.7224], ["Zr", 0.5098, 0.2966, 0.8911], ["Zr", 0.873, 0.2444, 0.604], ["O", 0.822, 0.5848, 0.5112], ["O", 0.4588, 0.9567, 0.7417], ["O", 0.6441, 0.2485, 0.495], ["O", 0.2946, 0.8289, 0.5532], ["O", 0.1329, 0.652, 0.5928], ["Zr", 0.3435, 0.9843, 0.5972], ["O", 0.7333, 0.9294, 0.7997], ["Zr", 0.6548, 0.9201, 0.732], ["O", 0.308, 0.3288, 0.692], ["O", 0.142, 0.6595, 0.9544], ["Hf", 0.5442, 0.7063, 0.6577], ["O", 0.598, 0.7609, 0.8889], ["O", 0.8273, 0.4958, 0.7297], ["O", 0.6759, 0.3104, 0.5843], ["Zr", 0.0807, 0.015, 0.7558], ["O", 0.8534, 0.9478, 0.8796], ["O", 0.2656, 0.2232, 0.975], ["O", 0.6594, 0.1872, 0.8667], ["O", 0.0409, 0.3965, 0.851], ["O", 0.2308, 0.4674, 0.5426], ["O", 0.3687, 0.5936, 0.6353], ["O", 0.3198, 0.0957, 0.6592], ["O", 0.5257, 0.8397, 0.4724], ["O", 0.0556, 0.6026, 0.7796], ["Zr", 0.1861, 0.4529, 0.7282], ["O", 0.8503, 0.4523, 0.9743], ["O", 0.2383, 0.6363, 0.8662], ["O", 0.0288, 0.1493, 0.6533], ["O", 0.5788, 0.7247, 0.5785], ["O", 0.1747, 0.0641, 0.4728], ["Zr", 0.0607, 0.8174, 0.5535], ["O", 0.3554, 0.4474, 0.4679], ["O", 0.2486, 0.1445, 0.7633], ["O", 0.8851, 0.4789, 0.5927], ["O", 0.4386, 0.6858, 0.9713], ["O", 0.1283, 0.9084, 0.6985], ["O", 0.8877, 0.3085, 0.5116], ["Zr", 0.7023, 0.9017, 0.5697], ["Zr", 0.3401, 0.6176, 0.5677], ["O", 0.8217, 0.3219, 0.6646], ["O", 0.4307, 0.1475, 0.4737], ["O", 0.6139, 0.5461, 0.4728], ["Hf", 0.887, 0.5343, 0.6642], ["O", 0.0384, 0.8808, 0.9755], ["O", 0.5671, 0.2609, 0.957], ["Zr", 0.7368, 0.2963, 0.7276], ["O", 0.3219, 0.197, 0.5798], ["Zr", 0.9087, 0.4788, 0.7998], ["O", 0.5358, 0.0392, 0.5736], ["O", 0.1273, 0.406, 0.9457], ["O", 0.2933, 0.4453, 0.7888], ["O", 0.0617, 0.2945, 0.5807], ["O", 0.9469, 0.1576, 0.9753], ["O", 0.737, 0.6162, 0.805], ["Zr", 0.511, 0.2498, 0.55], ["O", 0.7343, 0.9361, 0.5033], ["O", 0.3813, 0.8429, 0.6466], ["O", 0.555, 0.3794, 0.7415], ["O", 0.9073, 0.6324, 0.8744], ["O", 0.5773, 0.7006, 0.7258], ["O", 0.9854, 0.9394, 0.5032], ["Zr", 0.1831, 0.2741, 0.8189], ["O", 0.0471, 0.3402, 0.7607], ["O", 0.5322, 0.4716, 0.8504], ["O", 0.6882, 0.8644, 0.6622], ["Zr", 0.8154, 0.0957, 0.8357], ["O", 0.2711, 0.7493, 0.4694], ["O", 0.119, 0.9222, 0.6113], ["Zr", 0.1923, 0.2611, 0.6357], ["Zr", 0.2328, 0.6972, 0.7947], ["O", 0.7541, 0.7448, 0.9752], ["O", 0.6249, 0.1256, 0.7108], ["Zr", 0.5566, 0.5541, 0.7798], ["O", 0.6863, 0.566, 0.6397], ["O", 0.6584, 0.0229, 0.975], ["O", 0.875, 0.7924, 0.5822], ["O", 0.4755, 0.4783, 0.9359], ["O", 0.7974, 0.2888, 0.7931], ["O", 0.0845, 0.3654, 0.4719], ["Hf", 0.1922, 0.737, 0.6602], ["Zr", 0.7708, 0.7792, 0.8557], ["O", 0.4381, 0.6953, 0.8122], ["Zr", 0.4474, 0.6323, 0.8845], ["Zr", 0.0307, 0.466, 0.5396], ["O", 0.084, 0.4574, 0.6647]]}, "definitions": "The barrier for holes is the channel's valence edge less the insulator's, and that for electrons is the insulator's conduction edge less the channel's. By our own rule, the glass's valence edge passes over one filled level for every 20 anions, which in oxides usually puts it 0.2 to 0.7 eV under the highest, and with nitrogen can put it further. Its conduction edge passes over up to as many empty levels that are spread over fewer than ten atoms.", "run_times": ["r²SCAN and HSE06 on the channel's crystal in our DFT code (8 atoms): 9 s on 16 vCPUs (AMD EPYC).", "melt, quench and vibrations of the glass with PET-MAD, 6 runs (99 atoms): 2,124 to 2,845 s each on 4 vCPUs (AMD EPYC).", "r²SCAN relaxation of the glass in our DFT code, 6 runs (99 atoms): 138 to 307 s each on 16 vCPUs (AMD EPYC).", "levels of the glass in our DFT code, once with HSE06 and twice with dielectric-dependent PBE0, 6 runs (99 atoms): 221 to 571 s each on 16 vCPUs (AMD EPYC, Intel Xeon).", "melt and quench of the insulator on the channel with PET-MAD, 10 runs (231 atoms): 583 to 1,008 s each on 16 vCPUs (AMD EPYC, Intel Xeon).", "r²SCAN relaxation of the stack in our DFT code, 10 runs (231 atoms): 74 to 255 s each on 16 vCPUs (AMD EPYC, Intel Xeon)."]}